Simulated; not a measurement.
{"formula": "Li2AcReN4", "space_group": "Pmn2_1", "property": "relaxed structure and formation energy", "method": {"name": "r²SCAN", "program": "dft", "known_error": "On compounds other than oxides and halides in our tests, it missed measured formation enthalpies by 0.06 eV per atom and volumes by 1.6% on average."}, "notes": ["A learned potential took the relaxation's first steps, and DFT finished it. No distortion of lower symmetry was looked for, except any that an order of spins or orbitals brings, so the crystal may be unstable against one.", "The values with spin–orbit coupling rest on a further run, with no atom moved. All the others leave it out.", "The hull is built from a list of measured and predicted phases of these elements, in the same method. Most of those were relaxed by a learned potential and then loosely by DFT, which in a few left the potential's cell as it was.", "In our tests the cohesive energies of 22 transition metals missed by 0.4 eV per atom on average, and a compound carries its elements' errors in proportion.", "A label such as N1 counts that element's sites, in the structure's order.", "The formation energy is relative to bcc Li, fcc Ac, hcp Re and N₂ molecules.", "Our list of phases has no other structure of this formula, so none was compared.", "Actinium has no stable isotope, so this crystal is radioactive.", "The gap in r²SCAN is typically 20 to 30% too narrow, by our tests."], "values": {"formation_energy_eV_per_atom": -0.962, "energy_above_hull_meV_per_atom": 0, "cohesive_energy_eV_per_atom": 5.13, "band_gap_eV": 2.83, "gap_is_direct": false, "least_direct_gap_eV": 2.91, "density_g_per_cm3": 7.31, "volume_Å3_per_atom": 13.71, "magnetic_order": "none", "formation_energy_with_spin_orbit_eV_per_atom": -0.952, "band_gap_with_spin_orbit_eV": 2.81, "least_direct_gap_with_spin_orbit_eV": 2.89, "dimensions_of_bonding": 3, "is_polar": true, "nearest_neighbours_Å": {"Re–N": 1.81, "Li–N": 2.02, "Ac–N": 2.56}, "neighbours": {"Li": "4 N at 2.02 to 2.18 Å [LiN₄, with angles of 98 to 139°]", "Ac": "8 N at 2.56 to 3.19 Å, 8 Li at 3.05 to 3.59 Å and 2 Re at 3.61 and 3.68 Å", "Re": "4 N (2 at 1.81 and 2 at 1.82 Å), 8 Li at 3.24 to 3.39 Å and 2 Ac at 3.61 and 3.68 Å [ReN₄ tetrahedron, angles 103 to 111°]", "N1": "1 Re at 1.82 Å, 2 Li at 2.09 Å and 2 Ac at 2.61 and 2.89 Å", "N2": "1 Re at 1.82 Å, 2 Li at 2.18 Å and 2 Ac at 2.69 and 2.84 Å", "N3": "1 Re at 1.81 Å, 2 Li at 2.02 and 2.07 Å and 1 Ac at 2.56 Å"}, "shortest_distances_of_other_pairs_Å": {"Li–Li": 3.41}, "lowest_mixture_of_other_formulas": [{"formula": "Li5ReN4", "space_group": "Pmmn", "share_of_atoms": 0.469, "formation_energy_eV_per_atom": -0.795, "structure_is_from": "the Materials Project"}, {"formula": "Ac2ReN4", "space_group": "P2_1/c", "share_of_atoms": 0.438, "formation_energy_eV_per_atom": -1.14, "structure_is_by_analogy": true}, {"formula": "LiReN2", "space_group": "P6_3/mmc", "share_of_atoms": 0.062, "formation_energy_eV_per_atom": -0.665, "structure_is_from": "our own calculations"}, {"formula": "N2", "space_group": "Pa-3", "share_of_atoms": 0.031, "formation_energy_eV_per_atom": -0.016, "structure_is_from": "the Materials Project"}], "energy_above_that_mixture_meV_per_atom": -48}, "structure": {"cell": {"a": 7.808, "b": 5.278, "c": 5.324}, "sites": [["Li", "4b", 0.2438, 0.2024, 0], ["Ac", "2a", 0, 0.2336, 0.497], ["Re", "2a", 0, 0.7059, 0.0062], ["N", "2a", 0, 0.3632, 0.9696], ["N", "2a", 0, 0.7485, 0.3448], ["N", "4b", 0.1887, 0.8445, 0.8638]], "relaxed_in": "r²SCAN", "before_relaxation": {"source": "a calculated one from the Alexandria database", "space_group": "Pmn2_1", "cell": {"a": 7.861, "b": 5.323, "c": 5.349}, "sites": [["Li", "4b", 0.2447, 0.2046, 0], ["Ac", "2a", 0, 0.2322, 0.496], ["Re", "2a", 0, 0.7042, 0.008], ["N", "2a", 0, 0.3608, 0.9673], ["N", "2a", 0, 0.7449, 0.3495], ["N", "4b", 0.1903, 0.8438, 0.8673]]}}, "notes_on_the_results": {"notes": ["Through its 4 N, Li shares a face with 1 Ac, edges with 2 Ac, and corners with 4 Li (Li–N–Li 113 to 133°), 1 Ac and 4 Re. Through its 8 N, Ac shares faces with 2 Li, edges with 4 Li and 2 Re, and corners with 2 Li, 8 Ac and 4 Re. Through its 4 N, Re shares edges with 2 Ac, and corners with 8 Li and 4 Ac.", "The relaxed crystal is itself among the listed phases, one from Alexandria.", "No moments survive from a start with parallel spins.", "The band gap is indirect, from the zone-boundary point k = (0, 0.5, 0) to a point near k = (0.08, 0.5, 0.4). The least direct gap lies at a point near k = (0, 0.5, 0.33). Here k is in the reciprocal axes of the conventional cell."]}, "run_times": {"relaxation_and_ground_state": ["The learned potential PET-MAD, first guess at the structure, which DFT may not use (16 atoms): 9 s on 4 vCPUs (Intel Xeon).", "r²SCAN single point, 3 runs (16 atoms): from 14 s (36 k-points) to 47 s (36 k-points, spin-polarised) on 4 vCPUs (AMD EPYC), summing to 98 s.", "r²SCAN relaxation (16 atoms, 36 k-points, 9 steps): 2.3 min on 4 vCPUs (Intel Xeon).", "r²SCAN single point with band energies (16 atoms, 36 k-points, bands at 74 k-points): 22 s on 16 vCPUs (Intel Xeon).", "r²SCAN single point with band energies, 2 runs (16 atoms, 36 k-points): 18 s (bands at 12 k-points) and 19 s (bands at 10 k-points) on 4 vCPUs (AMD EPYC).", "r²SCAN+SOC single point with band energies (16 atoms, 36 k-points, bands at 14 k-points): 28 s on 16 vCPUs (AMD EPYC).", "Together these used 32 vCPU-minutes."]}}